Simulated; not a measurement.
{"formula": "MgCrAu14", "space_group": "P4/mmm", "property": "Bader charges", "method": {"name": "r²SCAN, with Bader's analysis of the density", "program": "our DFT code", "known_error": "In our tests on over 100 crystals, our DFT code's and VASP's mean charges of an element differed by 0.01 e in the median, and by about 0.3 e at most, in perchlorates, where our DFT code's match a calculation with all the electrons."}, "notes": ["Sites are numbered by element in the order of the structure's list, and are given only where an element's atoms differ by 0.05 e or more.", "A Bader charge is not an oxidation state: in a salt it's usually smaller, and in an alloy it also counts how the atoms share the space.", "Our own script averages the atoms' charges, and gives any maximum of the density on a bond between two like atoms of a non-metal or metalloid to those atoms.", "Electrons between the atoms, as in an electride, count as an atom's unless the density has a maximum there.", "The values leave out spin–orbit coupling.", "The remaining notes are on the crystal's structure and ground state.", "r²SCAN puts the magnetic metals Cr, Fe and Co too low in energy beside many of their compounds, so one that has been made can seem unstable, most of all where that element is among its competing phases.", "r²SCAN can give a metal moments that are too large, or that the real one lacks, and can choose the wrong order."], "structure": {"cell": {"a": 5.787, "c": 8.288}, "sites": [["Mg", "1a", 0, 0, 0], ["Cr", "1c", 0.5, 0.5, 0], ["Au", "1b", 0, 0, 0.5], ["Au", "1d", 0.5, 0.5, 0.5], ["Au", "2e", 0, 0.5, 0.5], ["Au", "2f", 0, 0.5, 0], ["Au", "8r", 0.2501, 0.2501, 0.2446]], "relaxed_in": "r²SCAN", "starting_structure": "a calculated one from the Alexandria database"}, "values": {"mean_charges_e": {"Mg": 1.66, "Cr": 1.03, "Au": -0.19}, "charges_of_unlike_sites_e": {"Au1": -0.03, "Au2": -0.03, "Au3": -0.02, "Au4": -0.39, "Au5": -0.22}, "mean_basin_volumes_Å3": {"Mg": 5.5, "Cr": 11.3, "Au": 18.6}}, "ground_state": {"method": "r²SCAN", "program": "our DFT code", "energy_above_hull_meV_per_atom": 11, "magnetic_order": "ferromagnetic"}, "run_times": {"this_property": ["Our DFT code, r²SCAN single point with Bader charges (16 atoms, 768 k-points, spin-polarised): 2.4 min on 16 vCPUs (Intel Xeon)."]}}